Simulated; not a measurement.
{"formula": "CaCo3V4O12", "space_group": "P1", "property": "refractive index and optical absorption", "method": {"name": "r²SCAN+U by independent particles, moved to HSE06's gap, without excitons, local fields, phonons or spin–orbit coupling", "program": "dft", "known_error": "We have no test on magnets, and in our tests on 54 other crystals with direct gaps over 1.2 eV, it missed the refractive index measured below the gap by 3% on average."}, "notes": ["HSE06 can hold up moments and open a false gap in a compound that is really a metal, as many with one d electron or a mixed valence are.", "The onsets share the error of HSE06's gap. In our tests on 44 magnetic insulators of 3d metals, HSE06 missed the measured gap, mostly an edge of absorption, by 0.7 eV on average, and was usually too wide.", "The remaining notes are on the crystal's structure and ground state.", "In our tests on oxides, the gap in r²SCAN with a U missed measured ones by 0.5 eV on average, and was about as often too wide as too narrow.", "r²SCAN+U can choose the wrong magnetic order, or give one to a crystal that really has none.", "With a U, an order of the d orbitals can distort a crystal far more than it really does."], "caution": "Some of these results are doubtful; see the notes after them.", "structure": {"cell": {"a": 6.353, "b": 6.369, "c": 6.372, "alpha": 109.49, "beta": 109.49, "gamma": 109.25}, "sites": [["Ca", "1a", 0, 0, 0], ["Co", "1a", 0.4522, 0.5022, 0.9561], ["Co", "1a", 0.4961, 0.9592, 0.4531], ["Co", "1a", 0.9979, 0.4905, 0.4939], ["V", "1a", 0.4949, 0.0033, 0.9861], ["V", "1a", 0.5013, 0.4999, 0.491], ["V", "1a", 0.9801, 0.4861, 0.9834], ["V", "1a", 0.9968, 0.9899, 0.4912], ["O", "1a", 0.1049, 0.8163, 0.3046], ["O", "1a", 0.1885, 0.6851, 0.8757], ["O", "1a", 0.2047, 0.3054, 0.4995], ["O", "1a", 0.295, 0.4993, 0.1893], ["O", "1a", 0.297, 0.1155, 0.8239], ["O", "1a", 0.4763, 0.1795, 0.2919], ["O", "1a", 0.5165, 0.8148, 0.6978], ["O", "1a", 0.6909, 0.8859, 0.1879], ["O", "1a", 0.7114, 0.5189, 0.8253], ["O", "1a", 0.8069, 0.6908, 0.5175], ["O", "1a", 0.8219, 0.2909, 0.1147], ["O", "1a", 0.8874, 0.1764, 0.6919]], "relaxed_in": "r²SCAN+U (U = 2.3 eV on Co and 1 eV on V)", "starting_structure": "a measured one from the Crystallography Open Database"}, "values": {"refractive_index_at_long_wavelengths": 2.58, "electronic_permittivity": 6.67, "refractive_index_at_589_nm": 2.93, "refractive_index_at_589_nm_by_polarisation": {"at 24° from b": 2.81, "at 64° from a": 2.9, "at 27° from a": 3.08}, "birefringence_at_long_wavelengths": 0.169, "birefringence_at_589_nm": 0.274, "abbe_number": null, "onset_of_direct_absorption_at_1_per_μm_eV": 2.38, "onset_above_band_gap_eV": 0.17, "onset_of_direct_absorption_at_10_per_μm_eV": 2.59, "direct_absorption_at_589_nm_per_μm": 0, "efficiency_of_an_ideal_solar_cell_0.5_μm_thick_by_direct_absorption_percent": 13.7}, "ground_state": {"method": "r²SCAN+U", "program": "dft", "energy_above_hull_meV_per_atom": 57, "magnetic_order": "antiferromagnetic", "kind_of_order_is_decided_in_this_method": false}, "notes_on_the_results": {"notes": ["Every transition is moved up by 1.44 eV, which makes the least direct gap 2.35 eV, as in HSE06. The band gap in HSE06 is 2.21 eV, and without phonons nothing is absorbed between the two.", "The transition across r²SCAN+U's least direct gap is forbidden or nearly so: its Kane energy 2|p|²/m is under 0.01 eV. No transition at that point up to 3.0 eV higher has a mean Kane energy of 1 eV.", "The polarisations' onsets lie close together: their spread, from where one reaches 1 per μm to where all do, is 0.05 eV.", "Up to 9 eV, the mean ε₂, smoothed, has peaks of 6.5 at 2.8 eV, 4.2 at 3.7 eV and 6.2 at 5.4 eV.", "The mean index rises by 0.6734 from 656 to 486 nm, for an Abbe number of 2.9, which doesn't count, since the crystal absorbs at or near those wavelengths.", "Sunlight (AM1.5G) offers 10.4 mA/cm² above the band gap of 2.21 eV, of which a film 500 nm thick on a mirror, with no reflection at its front, absorbs 7.8 by direct transitions. With only the radiative loss of a perfect absorber with that gap, a film's efficiency would be 13.7%. That is as uncertain as the absorption near the edge.", "The shift exceeds the gap that it corrects, so the strength of the absorption near the edge is uncertain. Where that absorption is strong, the index is uncertain too, even at long wavelengths. In a magnet one shift for all transitions is crude, and those within an ion's own shell, which colour many such crystals, are missing.", "The remaining notes are on the crystal's structure and ground state.", "The crystal's relaxation began in space group Im-3 with 20 atoms in the primitive cell, and didn't keep that symmetry.", "The magnetic order is undecided, since the lowest states are too close to rank with confidence.", "The gap depends on the order: in r²SCAN+U and on the same k-points, another state, with a net moment of 7.0 μB per formula unit, has a gap that is 0.25 eV narrower."]}, "run_times": {"this_property": ["HSE06 single point with band energies (40 atoms, 18 k-points, bands at 3 k-points, spin-polarised): 7.1 min on 16 vCPUs (AMD EPYC).", "r²SCAN+U single point with independent-particle optics, 2 runs (40 atoms, 108 k-points, spin-polarised): 13 min (1 k-point for the optics, 129 empty bands) and 66 min (177 empty bands) on 16 vCPUs (AMD EPYC).", "Together these used 23 vCPU-hours."]}}